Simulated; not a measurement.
{"formula": "In(TeO3)F", "space_group": "P2_1/c", "property": "refractive index and optical absorption", "method": {"name": "r²SCAN+rVV10 by independent particles, moved to HSE06's gap, without excitons, local fields, phonons or spin–orbit coupling", "program": "dft", "known_error": "In our tests on 54 crystals with direct gaps over 1.2 eV, it missed the refractive index measured below the gap by 3% on average, while Abbe numbers were about a quarter too high, and absorption near the edge was often only half the measured."}, "notes": ["Local fields would lower the index and the absorption most for light polarised perpendicular to its layers. In our tests on four layered semiconductors, that index less the one within the layers was 0.2 to 0.6 too high, so a large birefringence may be half the real one, and a small one many times too small or of the wrong sign. If p, d or f levels of Te form a band edge, spin–orbit coupling mixes them, which can brighten a weak or forbidden transition, though not one that parity forbids, and can shrink the spread between polarisations.", "Coordinates of k are in the reciprocal axes of the conventional cell.", "The remaining notes are on the crystal's structure and ground state.", "The gap in r²SCAN+rVV10 is typically 20 to 30% too narrow, by our tests."], "values": {"refractive_index_at_long_wavelengths": 1.94, "electronic_permittivity": 3.74, "refractive_index_at_589_nm": 1.98, "refractive_index_at_589_nm_by_polarisation": {"at 18° from a": 1.88, "along b": 2.01, "at 16° from c": 2.04}, "birefringence_at_long_wavelengths": 0.139, "birefringence_at_589_nm": 0.155, "abbe_number": 30, "onset_of_direct_absorption_at_1_per_μm_eV": 5.01, "onset_above_band_gap_eV": 0.15, "onset_of_direct_absorption_at_10_per_μm_eV": 5.21, "direct_absorption_at_589_nm_per_μm": 0, "efficiency_of_an_ideal_solar_cell_0.5_μm_thick_by_direct_absorption_percent": 0.0}, "structure": {"cell": {"a": 8.135, "b": 5.359, "c": 7.87, "beta": 88.37}, "sites": [["In", "4e", 0.1379, 0.2276, 0.3238], ["Te", "4e", 0.2974, 0.706, 0.1359], ["O", "4e", 0.0988, 0.5994, 0.668], ["O", "4e", 0.161, 0.0766, 0.5695], ["O", "4e", 0.2707, 0.5656, 0.3576], ["F", "4e", 0.3777, 0.051, 0.2781]], "relaxed_in": "r²SCAN+rVV10", "starting_structure": "a measured one from the Crystallography Open Database"}, "ground_state": {"method": "r²SCAN+rVV10", "program": "dft", "energy_above_hull_meV_per_atom": 0, "magnetic_order": "none"}, "notes_on_the_results": {"notes": ["Every transition is moved up by 0.90 eV, which makes the least direct gap 4.97 eV, as in HSE06. The band gap in HSE06 is 4.86 eV, and without phonons nothing is absorbed between the two.", "The transition across r²SCAN+rVV10's least direct gap, at a point near k = (0.5, 0.12, 0.01), is weak: its Kane energy 2|p|²/m is 0.09 eV, as a mean over polarisations. The first transition at that point whose mean Kane energy is 1 eV or more lies 0.24 eV higher.", "Some polarisation reaches 1 per μm at 4.98 eV, and at 5.16 eV all of them do, a spread of 0.18 eV. The first polarisation lies along b and the last at 42° from a, 90° apart.", "Up to 12 eV, the mean ε₂, smoothed, has peaks of 3.5 at 5.6 eV and 4.6 at 8.4 eV.", "The onsets share the error of HSE06's gap. In our tests on crystals other than halides to which it gave 4 to 6 eV, HSE06 missed 14 measured band gaps by 0.4 eV on average, nearly always too narrow, and 28 edges of absorption by as much, either way."]}, "run_times": {"this_property": ["HSE06 single point with band energies (24 atoms, 18 k-points, bands at 2 k-points): 23 s on 16 vCPUs (AMD EPYC).", "r²SCAN+rVV10 single point with independent-particle optics, 2 runs (24 atoms, 48 k-points): 23 s (1 k-point for the optics, 42 empty bands) and 5.3 min (73 empty bands) on 16 vCPUs (AMD EPYC).", "Together these used 97 vCPU-minutes."]}}